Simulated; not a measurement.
{"formula": "Rb2Yb2SbAs", "space_group": "P4mm", "property": "effective masses", "method": {"name": "r²SCAN+rVV10 without spin–orbit coupling or phonons, as the bare bands' conductivity masses, averaged over each edge's carriers at 300 K", "program": "The DFT code and BoltzTraP2 26.3.1"}, "notes": ["A carrier's mass is the harmonic mean over directions.", "The distance to the next band is the least at one k-point, among the states within 0.1 eV of the edge.", "Spin–orbit coupling on its heavy atoms can change the masses markedly.", "Values are capped at 50 mₑ. A heavier mass is only rough, and the interpolation's noise can make it far too light.", "The remaining notes are on the crystal's structure and ground state.", "r²SCAN binds trivalent Yb too weakly, by about 0.6 eV for each Yb atom beyond its usual error, and divalent YbCl₂ by 0.4, in our tests against measurement.", "r²SCAN puts ytterbium's filled 4f states too high, so the real gap may be much wider than r²SCAN's.", "With spin–orbit coupling a gap in r²SCAN+rVV10 is usually too narrow, so it needn't be nearer the real one than the gap without."], "caution": "Some of these results are doubtful; see the notes after them.", "structure": {"cell": {"a": 5.141, "c": 8.29}, "sites": [["Rb", "1a", 0, 0, 0], ["Rb", "1b", 0.5, 0.5, 0.2603], ["Yb", "2c", 0.5, 0, 0.6464], ["Sb", "1a", 0, 0, 0.4351], ["As", "1b", 0.5, 0.5, 0.817]], "relaxed_in": "r²SCAN+rVV10", "starting_structure": "a calculated one from the Open Quantum Materials Database"}, "values": {"electron_mass_mₑ": 0.78, "electron_masses_by_direction_mₑ": {"in the ab plane": 1.2, "along c": 0.46}, "electron_density_of_states_mass_mₑ": 0.82, "effective_density_of_conduction_states_at_300_K_per_cm3": 1.9e+19, "conduction_bottom_at": "M", "distance_to_the_next_conduction_band_eV": 0.15, "hole_mass_mₑ": "over 50", "hole_masses_by_direction_mₑ": {"in the ab plane": "over 50", "along c": "over 50"}, "hole_density_of_states_mass_mₑ": "over 50", "valence_top_at": "A", "distance_to_the_next_valence_band_eV": 0.0}, "ground_state": {"method": "r²SCAN+rVV10", "program": "dft", "energy_above_hull_meV_per_atom": 64, "magnetic_order": "none"}, "notes_on_the_results": {"notes": ["The valence band comes within 0.02 eV of its top at M too.", "Holes, whose edge lies at A: 95 mₑ in the ab plane and 1100 along c, with a harmonic mean of 140. Their band comes within 0.02 eV of that edge at M, where the gap counts as direct. Their density-of-states mass, with all bands and valleys, is 93 mₑ. At the edge's own wavevector, the next band lies 0.01 eV lower. Among the states within 0.1 eV of the edge, that vertical distance falls to zero.", "HSE06 puts the conduction bottom at Γ, so the electrons' masses may differ from these.", "HSE06 puts the valence top at M, so the holes' masses may differ from these.", "The gap of these bands, 0.21 eV, is well under HSE06's, 1.55, so their edges may be other states than the real ones, or have other shapes.", "A check of the slopes at some points suggests that the interpolation makes the holes about 12% too heavy.", "r²SCAN+rVV10 puts ytterbium's filled 4f states too high, so the holes here may be theirs where a real crystal's aren't.", "The remaining notes are on the crystal's structure and ground state.", "Spin–orbit coupling takes the ground state's density of states at the Fermi level from 0.00 to 10.98 per eV per atom."], "on_the_method": {"known_error": "We have no test on bands as narrow as its holes', whose masses depend strongly on the functional, and whose real carriers often hop as small polarons."}}, "run_times": {"this_property": ["r²SCAN+rVV10 single point with band energies, 4 runs (6 atoms, 100 k-points): from 19 s (bands at 1 k-point) to 30 s (bands at 102 k-points) on 4 vCPUs (Intel Xeon), summing to 97 s.", "r²SCAN+rVV10 single point with band energies, 3 runs (6 atoms, 100 k-points): from 9 s (bands at 320 k-points) to 18 s (bands at 115 k-points) on 16 vCPUs, summing to 37 s.", "BoltzTraP2, band interpolation and Boltzmann transport (6 atoms, 16 bands, 240 irreducible k-points): 18 s on 4 vCPUs (AMD EPYC).", "Together these used 18 vCPU-minutes."]}}